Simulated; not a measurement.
{"formula": "CdSnAs2", "space_group": "I-42d", "property": "effective masses", "method": {"name": "HSE06 with spin–orbit coupling and without phonons, as the bare bands' conductivity masses, averaged over each edge's carriers at 300 K", "program": "dft"}, "caution": "Some of these results are doubtful; see the notes after them.", "values": {"electron_mass_mₑ": 0.028, "electron_mass_in_the_lightest_direction_mₑ": 0.024, "electron_mass_in_the_heaviest_direction_mₑ": 0.031, "electron_density_of_states_mass_mₑ": 0.024, "effective_density_of_conduction_states_at_300_K_per_cm3": 9.1e+16, "hole_mass_mₑ": 0.34, "hole_mass_in_the_lightest_direction_mₑ": 0.24, "hole_mass_in_the_heaviest_direction_mₑ": 0.42, "hole_density_of_states_mass_mₑ": 0.28, "effective_density_of_valence_states_at_300_K_per_cm3": 3.7e+18}, "measured": ["Measured: electron mass 0.02 m_e (polycrystal, analysis of conductivity).", "Measured: electron mass 0.02 m_e (chalcopyrite, magnetic susceptibility).", "Measured: hole mass 0.027 m_e (density-of-states, second valence band, transport).", "Measured: hole mass 0.1 m_e (single crystal, approximate value, galvanomagnetic measurements)."], "structure": {"cell": {"a": 6.115, "c": 11.967}, "sites": [["Cd", "4a", 0, 0, 0], ["Sn", "4b", 0, 0, 0.5], ["As", "8d", 0.2541, 0.25, 0.125]], "relaxed_in": "r²SCAN+rVV10", "starting_structure": "a calculated one from the Materials Project"}, "ground_state": {"method": "r²SCAN+rVV10", "program": "dft", "energy_above_hull_meV_per_atom": 0, "magnetic_order": "none"}, "notes_on_the_results": {"notes": ["Electrons at 300 K, from the DFT code's levels in HSE06, with spin–orbit coupling. The sums are on a k-mesh of 805,376 points, which is filled where there are carriers. HSE06's levels were found at 66 distinct points, and give a gap of 0.20 eV. The electrons lie in one valley at Γ.", "Over all their valleys, the conductivity mass is 0.031 mₑ in the ab plane and 0.024 along c, with a harmonic mean of 0.028. The density-of-states mass is 0.024 mₑ, and so the complexity factor is 0.8, which is that mass over the conductivity mass's harmonic mean in all three directions, both unrounded, to the power 3/2. Among the calculated states within 0.1 eV of the edge, the next band lies at least 1.50 eV higher at the same wavevector.", "The least direct gap is only 0.20 eV. Light masses often go nearly as that gap, and then share HSE06's error in it. Their mean at 300 K can be well above the mass at the edge itself.", "Holes at 300 K, from the DFT code's levels in HSE06, with spin–orbit coupling. The sums are on a k-mesh of 43,200 points, which is filled where there are carriers. HSE06's levels were found at 185 distinct points, and give a gap of 0.20 eV. The holes lie in one valley at Γ.", "Over all their valleys, the conductivity mass is 0.42 mₑ in the ab plane and 0.24 along c, with a harmonic mean of 0.34. The density-of-states mass is 0.28 mₑ, and so the complexity factor is 0.8, which is that mass over the conductivity mass's harmonic mean in all three directions, both unrounded, to the power 3/2. Among the calculated states within 0.1 eV of the edge, the next band lies at least 0.05 eV lower at the same wavevector.", "These values aren't quite converged: between two k-meshes the masses differ by up to 7%, and the complexity factors by up to 7%.", "The remaining notes are on the crystal's structure and ground state.", "The ground state's bands, in r²SCAN+rVV10, touch or overlap only slightly, and that functional can close a real gap."], "on_the_method": {"known_error": "We have no test on so narrow a gap, and in our tests on 15 crystals without moments and with gaps over 1 eV, HSE06's electron masses were typically 10% from the measured ones, while holes' are less sure."}}, "run_times": {"this_property": ["HSE06 single point with band energies, 4 runs (8 atoms, 75 k-points): from 40 s to 1.7 min (both of those: bands at 3 k-points) on 16 vCPUs, summing to 4.4 min.", "r²SCAN single point with band energies, 2 runs (8 atoms, 32 k-points, bands at 42 k-points): 13 to 14 s each on 4 vCPUs (AMD EPYC).", "HSE06+SOC single point with band energies, 38 runs (8 atoms, 32 k-points): from 2.0 min (bands at 2 k-points) to 14 min (bands at 8 k-points) on 16 vCPUs, summing to 3.8 h.", "Together these used 62 vCPU-hours."]}}